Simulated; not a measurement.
{"formula": "NaInF4", "space_group": "P3_1", "property": "effective masses", "method": {"name": "r²SCAN without spin–orbit coupling or phonons, as the bare bands' conductivity masses, averaged over each edge's carriers at 300 K", "program": "The DFT code and BoltzTraP2 26.3.1", "known_error": "We have no test on bands as narrow as its holes', whose masses depend strongly on the functional, and whose real carriers often hop as small polarons, while in our tests the electrons' masses of 12 semiconductors were 8% off HSE06's."}, "notes": ["A carrier's mass is the harmonic mean over directions.", "The distance to the next band is the least at one k-point, among the states within 0.1 eV of the edge.", "A density-of-states mass gives the effective density of states at 300 K, and can lie under the conductivity mass where a band isn't parabolic.", "Values are capped at 50 mₑ. A heavier mass is only rough, and the interpolation's noise can make it far too light.", "The remaining notes are on the crystal's structure and ground state.", "The gap of a halide in r²SCAN is typically 25 to 35% too narrow, by our tests."], "structure": {"cell": {"a": 7.603, "c": 9.371}, "sites": [["Na", "3a", 0.0058, 0.1721, 0], ["Na", "3a", 0.1644, 0.5001, 0.6971], ["In", "3a", 0.0329, 0.6914, 0.0235], ["In", "3a", 0.5017, 0.1518, 0.0297], ["F", "3a", 0.0087, 0.2315, 0.2464], ["F", "3a", 0.1511, 0.4717, 0.451], ["F", "3a", 0.1688, 0.5305, 0.9433], ["F", "3a", 0.1783, 0.0392, 0.4139], ["F", "3a", 0.3353, 0.2553, 0.1465], ["F", "3a", 0.3657, 0.3598, 0.5958], ["F", "3a", 0.5211, 0.3941, 0.9068], ["F", "3a", 0.5774, 0.1923, 0.7183]], "relaxed_in": "r²SCAN", "starting_structure": "a calculated one from the Materials Cloud three-dimensional crystals database, as copied in the data set Massive Atomic Diversity"}, "values": {"electron_mass_mₑ": 0.53, "electron_masses_by_direction_mₑ": {"in the ab plane": 0.53, "along c": 0.54}, "electron_density_of_states_mass_mₑ": 0.53, "effective_density_of_conduction_states_at_300_K_per_cm3": 9.6e+18, "conduction_bottom_at": "Γ", "distance_to_the_next_conduction_band_eV": 1.78, "hole_mass_mₑ": "over 50", "hole_masses_by_direction_mₑ": {"in the ab plane": "over 50", "along c": "over 50"}, "hole_density_of_states_mass_mₑ": 24, "effective_density_of_valence_states_at_300_K_per_cm3": 2.9e+21, "valence_top_at": "Γ", "distance_to_the_next_valence_band_eV": 0.0}, "ground_state": {"method": "r²SCAN", "program": "dft", "energy_above_hull_meV_per_atom": 0, "magnetic_order": "none"}, "notes_on_the_results": {"notes": ["Holes, whose edge lies at Γ: 100 mₑ in the ab plane and 110 along c, with a harmonic mean of 100. Their density-of-states mass, with all bands and valleys, is 23.5 mₑ. At the edge's own wavevector, the next band lies 0.06 eV lower. Among the states within 0.1 eV of the edge, that vertical distance falls to zero."]}, "run_times": {"this_property": ["r²SCAN single point with band energies, 5 runs (36 atoms, 18 k-points): from 16 s (bands at 28 k-points) to 2.6 min (bands at 320 k-points) on 16 vCPUs (AMD EPYC), summing to 6.1 min.", "BoltzTraP2, band interpolation and Boltzmann transport (36 atoms, 18 bands, 164 irreducible k-points): 8 s on 4 vCPUs (AMD EPYC).", "Together these used 98 vCPU-minutes."]}}